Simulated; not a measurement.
{"material": "A free film of monoclinic (P2₁/c) Hf0.5Zr0.5O2 with (-111) faces, 6 layers of cations thick, at its crystal's own lattice, with 2 × (H2O taken up) on each face of the cell, doped with 1 × (1 Ge for Hf) in the cell", "series": ["A free film of monoclinic (P2₁/c) Hf0.5Zr0.5O2 with (-111) faces, 6 layers of cations thick, at its crystal's own lattice, with both faces ended alike, doped with 1 × (1 Ge for Hf) in the cell. What changes is the ending.", "A free film of a compound in the phase monoclinic (P2₁/c) with (-111) faces, 6 layers of cations thick, at its crystal's own lattice, with 2 × (H2O taken up) on each face of the cell, doped with 1 × (1 Ge for the host's cation) in the cell. What changes is the compound.", "A free film of monoclinic (P2₁/c) Hf0.5Zr0.5O2 with (-111) faces, 6 layers of cations thick, at its crystal's own lattice, with 2 × (H2O taken up) on each face of the cell, doped with 1 × (a dopant's neutral group) in the cell. What changes is the dopant.", "A free film of Hf0.5Zr0.5O2, 6 layers of cations thick, with 4 in each, at its crystal's own lattice, with 2 × (H2O taken up) on each face of the cell, doped with 1 × (1 Ge for Hf) in the cell. What changes is the phase and its face."], "method": "Plane-wave PAW DFT in VASP 6.6.1, with static nuclei and a 600 eV cutoff, on a neutral periodic film of Zr12Hf11GeO52H8 with 14 Å of vacuum and a dipole correction. It was cut from the crystal's r²SCAN+rVV10 structure (indexed on a cell of 5.107, 5.209 and 5.268 Å at 90.0°, 99.2° and 90.0°), with a face of 6.726 × 7.295 Å at 63.6°. Hf and Zr fill alternate planes, which cross the film. Energies are on a 1×2 k-mesh that is shifted off Γ. Levels are on a 2×2 one with Γ, which can miss a band's edge, and so are HSE06's energies, as differences from r²SCAN+rVV10's. One-shot HSE06 is HSE06's energy and levels on r²SCAN+rVV10's orbitals, without self-consistency. There is no vibrational energy, substrate or electrode. The cell has 24 cation sites, 4 in each layer, so the dopants aren't dilute. At each depth the learned potential PET-MAD, with an electrostatic term of ours, searched their sites and surroundings, from the undoped film's r²SCAN+rVV10 structure. The dopants stay in the named layers of cations, or for an anion beside them, and anything that only balances their charge may lie about a layer further. The middle is only 2 layers under a face's, so it isn't the bulk. It is both central layers, which dopants may share, so the sign of the vacuum's step there can depend on which the search took. The faces' water and hydroxyls start as in the undoped film. Their protons may move, and their O may be replaced or taken, but they weren't otherwise searched again. A vacancy is the undoped film's site that ends empty, so one at an adsorbed water's or hydroxyl's place means that this has filled the vacancy in the lattice. A dopant may also take a Zr's place, and that Zr then takes a nearby Hf's in its layer. r²SCAN+rVV10 relaxed the lowest few, with every atom free and steps from PET-MAD, and the other functionals' values are single points on the lowest that keeps the phase, or failing that the lowest. For the solution energy the undoped film takes up 1 cation of rutile GeO2 and gives off 1 cation of monoclinic HfO2. By our own mark, a doped film keeps its phase if the bonds of the half of its cations that lie furthest from the dopants are, as vectors, within 0.16 Å of the undoped film's on average.", "known_errors": ["r²SCAN+rVV10's segregation energies, against 4 estimated from annealed surfaces (Y in ZrO2 and Al2O3, Ca in MgO and Mg in Al2O3): 143% off on average (our mark is 50%), and 3 are too large in size; 4 of 4 have the right sign. This missed our marks. Their trends across dopants, and the solution energies, are unchecked.", "The crystals' ionisation energies in HSE06, one-shot or self-consistent, against 9 from photoemission on oxides and GaN: 7% off on average (our mark is 10%), and 3 are too large in size; the changes between them are 71% off (mark 50%), and 24 of 27 go the right way. This missed our marks.", "A search with twice the effort, from another seed, found a lower form, by over 0.05 eV a cell, in 3 of 35 of the dopants' depths that keep their phase. The largest gain was 1.05 eV a cell, or 70% of their mean solution energy.", "With hydrogen on the faces, the levels depend on which of several nearly tied arrangements is lowest. In 33 of our first 94 watered films with several forms, those within 0.1 eV of each other differed by over 0.5 eV in the vacuum's step, and by up to 1.9 eV, or 30% of an ionisation energy.", "In PBEsol, Quantum ESPRESSO's energies for each area differ from VASP's by 1.1% on average, in 82 of our bare films.", "On average over the 306 of our bare Hf0.5Zr0.5O2 films that had both, one-shot HSE06 differs from self-consistent HSE06 by 0.2% in the energy for each area, +0.05 eV (+0.6%) in the ionisation energy and +0.13 eV (+2.4%) in the gap.", "A dopant's own empty level may be further off. One-shot gaps are wider than self-consistent ones by 10% in TiO2, 32% in CeO2, and within 5% of them in our other compounds that had both.", "A doped film often has several nearly tied forms, and which is lowest can change the vacuum's step by 1 eV, or as much as its whole size."], "doubts": ["Some of these results are doubtful; see the notes after them."], "thickness_at_the_crystal's_density_nm": 1.89, "segregation_energy_eV_per_Ge": {"about": "The film's energy with the dopants there, over that with them in its middle.", "in the top layer": {"r²SCAN+rVV10": -0.666, "r²SCAN": -0.658, "PBEsol": -0.544, "LDA": -0.645, "one-shot HSE06": -0.674, "methods_agree_on_the_sign": "yes"}, "in the second layer": {"r²SCAN+rVV10": -0.138, "r²SCAN": -0.132, "PBEsol": -0.124, "LDA": -0.124, "one-shot HSE06": -0.121, "methods_agree_on_the_sign": "yes"}}, "about_the_edges": "Against the vacuum beside each face. The film's own edges are its last filled and first empty levels, wherever in the film they lie.", "the_undoped_film's_own_edges_eV": {"r²SCAN+rVV10": {"top": {"ionisation_energy": 6.58, "electron_affinity": 2.27}, "bottom": {"ionisation_energy": 6.54, "electron_affinity": 2.23}, "gap": 4.31}, "one-shot HSE06": {"top": {"ionisation_energy": 7.31, "electron_affinity": 1.82}, "bottom": {"ionisation_energy": 7.27, "electron_affinity": 1.78}, "gap": 5.49}}, "about_the_sites": "Coordinations are Hoppe's effective ones, with their weighted bond lengths, and charges are Bader's.", "with_the_dopants": {"in the top layer": {"search": "PET-MAD relaxed 354 starts, of which 0 left the phase, and r²SCAN+rVV10 relaxed 5. Of PET-MAD's starts, 6 came from the forms that like dopants or hosts take. The others ended +0.02, +0.22, +0.25 and +0.32 eV from this one.", "r²SCAN+rVV10_change_in_the_bonds_far_from_them_A": 0.02, "that_change_in_each_layer_from_the_top_A": [0.44, 0.1, 0.05, 0.03, 0.01, 0.01], "solution_energy_eV_per_Ge": {"r²SCAN+rVV10": 0.483, "r²SCAN": 0.466, "PBEsol": 0.463, "LDA": 0.416, "one-shot HSE06": 0.463, "methods_agree_on_the_sign": "yes"}, "change_from_the_undoped_film_in_the_top's_vacuum_over_the_bottom's_eV": {"r²SCAN+rVV10": -0.43, "r²SCAN": -0.43, "PBEsol": -0.45, "LDA": -0.48}, "the_film's_own_edges_eV": {"r²SCAN+rVV10": {"top": {"ionisation_energy": 6.15, "electron_affinity": 1.8}, "bottom": {"ionisation_energy": 6.54, "electron_affinity": 2.2}, "gap": 4.35}, "one-shot HSE06": {"top": {"ionisation_energy": 6.88, "electron_affinity": 1.35}, "bottom": {"ionisation_energy": 7.28, "electron_affinity": 1.74}, "gap": 5.53}}, "r²SCAN+rVV10_sites": [{"what": "Ge", "depth_under_the_top_layer_A": 0.11, "coordination": 4.9, "bond_A": 1.841, "bader_charge_e": 2.5}]}, "in the second layer": {"search": "PET-MAD relaxed 350 starts, of which 0 left the phase, and r²SCAN+rVV10 relaxed 3. Of PET-MAD's starts, 2 came from the forms that like dopants or hosts take. The others ended +0.10 and +0.24 eV from this one.", "r²SCAN+rVV10_change_in_the_bonds_far_from_them_A": 0.01, "that_change_in_each_layer_from_the_top_A": [0.11, 0.22, 0.08, 0.02, 0.01, 0.01], "solution_energy_eV_per_Ge": {"r²SCAN+rVV10": 1.012, "r²SCAN": 0.991, "PBEsol": 0.883, "LDA": 0.937, "one-shot HSE06": 1.016, "methods_agree_on_the_sign": "yes"}, "change_from_the_undoped_film_in_the_top's_vacuum_over_the_bottom's_eV": {"r²SCAN+rVV10": 0.02, "r²SCAN": 0.02, "PBEsol": 0.01, "LDA": 0.01}, "the_film's_own_edges_eV": {"r²SCAN+rVV10": {"top": {"ionisation_energy": 6.52, "electron_affinity": 2.52}, "bottom": {"ionisation_energy": 6.47, "electron_affinity": 2.46}, "gap": 4.01}, "one-shot HSE06": {"top": {"ionisation_energy": 7.29, "electron_affinity": 2.09}, "bottom": {"ionisation_energy": 7.23, "electron_affinity": 2.03}, "gap": 5.19}}, "r²SCAN+rVV10_sites": [{"what": "Ge", "depth_under_the_top_layer_A": 3.28, "coordination": 5.7, "bond_A": 1.923, "bader_charge_e": 2.51}]}, "in the middle": {"search": "PET-MAD relaxed 179 starts, of which 0 left the phase, and r²SCAN+rVV10 relaxed 3. Of PET-MAD's starts, 5 came from the forms that like dopants or hosts take. The others ended +0.02 and +0.05 eV from this one.", "r²SCAN+rVV10_change_in_the_bonds_far_from_them_A": 0.04, "that_change_in_each_layer_from_the_top_A": [0.03, 0.05, 0.11, 0.22, 0.09, 0.04], "solution_energy_eV_per_Ge": {"r²SCAN+rVV10": 1.15, "r²SCAN": 1.124, "PBEsol": 1.008, "LDA": 1.061, "one-shot HSE06": 1.137, "methods_agree_on_the_sign": "yes"}, "change_from_the_undoped_film_in_the_top's_vacuum_over_the_bottom's_eV": {"r²SCAN+rVV10": 0.02, "r²SCAN": 0.02, "PBEsol": 0.02, "LDA": 0.02}, "the_film's_own_edges_eV": {"r²SCAN+rVV10": {"top": {"ionisation_energy": 6.54, "electron_affinity": 2.52}, "bottom": {"ionisation_energy": 6.49, "electron_affinity": 2.46}, "gap": 4.02}, "one-shot HSE06": {"top": {"ionisation_energy": 7.29, "electron_affinity": 2.1}, "bottom": {"ionisation_energy": 7.23, "electron_affinity": 2.05}, "gap": 5.19}}, "r²SCAN+rVV10_sites": [{"what": "Ge", "depth_under_the_top_layer_A": 9.56, "coordination": 5.6, "bond_A": 1.925, "bader_charge_e": 2.5}]}}, "r²SCAN+rVV10_structure_with_the_dopants_in_the_top_layer": {"cell_A": [[6.726, 0.0, 0.0], [3.239, 6.537, 0.0], [0.0, 0.0, 35.1]], "fractional_positions": {"H": "0.3116 0.3117 0.7999; 0.0397 0.7055 0.7892; 0.4135 0.9918 0.7734; 0.5228 0.4927 0.7627; 0.9855 0.5338 0.2229; 0.4695 0.1900 0.2067; 0.7232 0.0383 0.2057; 0.1640 0.1292 0.2001", "O": "0.2671 0.2432 0.7808; 0.1618 0.6530 0.7716; 0.4731 0.8565 0.7601; 0.5135 0.4244 0.7396; 0.8420 0.0174 0.7384; 0.8443 0.5069 0.7279; 0.1026 0.1436 0.7213; 0.4711 0.1479 0.7008; 0.0717 0.6784 0.6988; 0.4415 0.7711 0.6897; 0.7668 0.2557 0.6700; 0.1440 0.3530 0.6564; 0.7120 0.8652 0.6537; 0.3905 0.5139 0.6348; 0.1178 0.8975 0.6335; 0.7905 0.5445 0.6135; 0.3579 0.0595 0.6096; 0.7233 0.1677 0.5997; 0.0806 0.6115 0.5780; 0.4474 0.7218 0.5684; 0.0074 0.2440 0.5635; 0.6899 0.8893 0.5472; 0.4153 0.2679 0.5402; 0.0911 0.9178 0.5245; 0.6568 0.4360 0.5195; 0.0164 0.5498 0.5082; 0.3868 0.9734 0.4889; 0.7493 0.0921 0.4787; 0.3081 0.6154 0.4728; 0.9926 0.2601 0.4581; 0.7167 0.6375 0.4484; 0.3944 0.2873 0.4342; 0.9574 0.8083 0.4295; 0.3153 0.9243 0.4187; 0.6908 0.3418 0.3984; 0.0521 0.4623 0.3885; 0.6091 0.9853 0.3829; 0.2965 0.6292 0.3678; 0.0195 0.0067 0.3593; 0.6957 0.6578 0.3442; 0.2574 0.1800 0.3393; 0.6253 0.2839 0.3278; 0.9914 0.7121 0.3091; 0.3540 0.8374 0.3002; 0.9100 0.3611 0.2921; 0.5921 0.9981 0.2742; 0.3200 0.3809 0.2711; 0.0076 0.0172 0.2561; 0.5512 0.5565 0.2518; 0.9305 0.6654 0.2357; 0.2298 0.1954 0.2158; 0.6232 0.1823 0.2083", "Hf": "0.2018 0.8425 0.7302; 0.5000 0.2089 0.6442; 0.4704 0.7535 0.6316; 0.8082 0.5816 0.5533; 0.7673 0.1309 0.5421; 0.1093 0.9518 0.4638; 0.0700 0.5008 0.4512; 0.4140 0.3209 0.3730; 0.3706 0.8736 0.3617; 0.7066 0.6940 0.2837; 0.6753 0.2459 0.2701", "Zr": "0.2019 0.3774 0.7278; 0.6991 0.8355 0.7136; 0.0369 0.6519 0.6356; 0.9942 0.2051 0.6240; 0.3349 0.0273 0.5460; 0.2927 0.5783 0.5337; 0.6366 0.3982 0.4557; 0.5936 0.9492 0.4441; 0.9379 0.7688 0.3666; 0.8974 0.3177 0.3534; 0.2323 0.1425 0.2748; 0.1992 0.6931 0.2669", "Ge": "0.7979 0.2751 0.7196"}}, "notes_on_the_results": {"doubts": ["With the host's own atoms put back, the film with the dopants in the top layer relaxes in PET-MAD to 0.37 eV over the undoped film, so its values probably include a lasting rearrangement of the host or its protons."]}, "run_times": ["a crystal's r²SCAN+rVV10 relaxation in VASP, with steps from PET-MAD, 2 runs (12 atoms): 255 to 473 s each on 16 vCPUs (AMD EPYC).", "a search of the faces with the learned potential PET-MAD, 4 runs (72 to 84 atoms): 281 to 829 s each on 16 vCPUs (AMD EPYC, Intel Xeon).", "a film's r²SCAN+rVV10 relaxation in VASP, with steps from PET-MAD, 18 runs (72 to 84 atoms): 932 to 2,703 s each on 16 vCPUs (AMD EPYC, Intel Xeon).", "a search of the dopants' sites with the learned potential PET-MAD, 10 runs (84 atoms): 146 to 372 s each on 32 vCPUs (AMD EPYC, Intel Xeon).", "a search of the dopants' sites with the learned potential PET-MAD, 3 runs (84 atoms): 68 to 126 s each on 8 vCPUs (AMD EPYC).", "a film's single points in VASP, in r²SCAN+rVV10, r²SCAN, PBEsol and the LDA, with Bader's charges by critic2, 4 runs (84 atoms): 1,788 to 2,098 s each on 16 vCPUs (AMD EPYC, Intel Xeon).", "a film's one-shot HSE06 single point in VASP, after one in r²SCAN+rVV10, 4 runs (84 atoms): 1,574 to 2,041 s each on 32 vCPUs (AMD EPYC).", "a crystal's single points in VASP, in r²SCAN+rVV10, r²SCAN, PBEsol and the LDA, with Bader's charges by critic2, 2 runs (6 to 12 atoms): 233 to 253 s each on 8 vCPUs (AMD EPYC).", "a crystal's one-shot HSE06 single point in VASP, after one in r²SCAN+rVV10, 3 runs (6 to 12 atoms): 135 to 269 s each on 8 vCPUs (AMD EPYC).", "a crystal's r²SCAN+rVV10 relaxation in VASP, with steps from PET-MAD (6 atoms): 334 s on 8 vCPUs (AMD EPYC).", "a crystal's single points in VASP, in r²SCAN+rVV10, r²SCAN, PBEsol and the LDA, with Bader's charges by critic2 (12 atoms): 176 s on 16 vCPUs (AMD EPYC)."]}